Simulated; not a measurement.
{"formula": "LaCoAs2", "space_group": "Cmmm", "property": "orbital make-up of the electronic states", "method": {"name": "r²SCAN, with Löwdin's projections of the states", "program": "our DFT code", "known_error": "In our tests on 61 crystals, our DFT code and VASP agreed within 0.05 eV on a centre and 1 point on a share nine times in ten, but another choice of orbitals often changes a share by 10 to 60% of itself, and typically moves a centre by 0.1 eV, or by 0.3 for an early metal's d and 0.7 for a metal's p."}, "notes": ["Our DFT code projects the states on free atoms' orbitals, made orthogonal by Löwdin's method, and our own script averages over energy, so counts and shares are approximate.", "A shell's centre is the mean energy of the middle 80% of its filled states, over all its element's atoms, and its marks are the means around their 10% and 90% points. Its count includes its share of the bonds, so a formally empty shell has one too.", "Energies are from the Fermi level, and states are counted down to −12 eV, or −17 for La 5d, As 4s and As 4p. A shell may have gaps between its marks, so its centre is a mean and needn't be a level. Weight in a distant band can pull a mark far out, and the centre too.", "Densities of states are of both spins, and are converged to about 5%, except beside narrow peaks and in dips. Those at the Fermi level are averaged over about 0.1 eV, so beside a steep edge they take in its tail.", "The rest of the states lies in shells that aren't named, such as most elements' outer s, or in no orbital, as between the atoms. Most metals' empty p shells aren't projected on, so their neighbours' counts and shares take in part of that weight.", "The d shell of La is wide enough to take in part of the neighbours' states, so its weight in the filled states and at the Fermi level can be too high.", "The f shell of La is empty in the free atom, so its count is mixed in from other states, and its weight in the filled states and at the Fermi level depends much on the projection.", "The remaining notes are on the crystal's structure and ground state.", "r²SCAN puts the magnetic metals Cr, Fe and Co too low in energy beside many of their compounds, so one that has been made can seem unstable, most of all where that element is among its competing phases.", "r²SCAN can give a metal moments that are too large, or that the real one lacks, and can choose the wrong order."], "caution": "The crystal's structure or ground state is in some doubt; see the notes after the results.", "values": {"filled_shells": {"La 5d": {"electrons_per_atom": 2.1, "centre_eV": null, "lower_mark_eV": null, "upper_mark_eV": -0.6}, "La 4f": {"electrons_per_atom": 0.2, "centre_eV": -1.8, "lower_mark_eV": -5.4, "upper_mark_eV": -0.3}, "Co 3d": {"electrons_per_atom": 7.9, "centre_eV": -1.97, "lower_mark_eV": -4.0, "upper_mark_eV": -0.6}, "As 4s": {"electrons_per_atom": 1.6, "centre_eV": -11.17, "lower_mark_eV": -12.6, "upper_mark_eV": -6.9}, "As 4p": {"electrons_per_atom": 3.6, "centre_eV": -3.44, "lower_mark_eV": -5.7, "upper_mark_eV": -1.2}}, "states_at_the_fermi_level_per_eV_per_atom": 0.45, "mean_states_per_eV_per_atom_in_ranges_from_the_fermi_level": {"−1.5 to 0 eV": 0.83, "−0.3 to 0 eV": 0.43, "0 to 0.3 eV": 0.5, "0 to 1.5 eV": 0.49}, "shares_at_the_fermi_level_percent": {"Co 3d": 38, "As 4p": 26, "La 5d": 23, "La 4f": 5, "As 4s": 2, "the rest": 5}, "states_at_the_fermi_level_per_eV_per_atom_of_its_element": {"La 5d": 0.41, "La 4f": 0.093, "Co 3d": 0.68, "As 4s": 0.016, "As 4p": 0.24}}, "structure": {"cell": {"a": 5.794, "b": 19.666, "c": 5.787}, "sites": [["La", "4i", 0, 0.1192, 0], ["La", "4j", 0, 0.3776, 0.5], ["Co", "8m", 0.25, 0.25, 0.2509], ["As", "4i", 0, 0.3114, 0], ["As", "4j", 0, 0.1915, 0.5], ["As", "8o", 0.2277, 0, 0.2757]], "relaxed_in": "r²SCAN", "starting_structure": "a calculated one from the Alexandria database"}, "ground_state": {"method": "r²SCAN", "program": "our DFT code", "energy_above_hull_meV_per_atom": 105, "magnetic_order": "antiferromagnetic"}, "notes_on_the_results": {"notes": ["Part of La 5d lies far down, among the s bands, which pull its lower mark down to −9.6 eV, and can pull its centre too, which comes out at −3.09 eV, so neither is given as a value.", "Within 1.5 eV of the Fermi level the density of states, per eV and atom and averaged over about 0.1 eV, is highest (1.37) at −0.75 eV. It stays above half of that from −0.97 to −0.33 eV. Within 1.5 eV of the Fermi level it is lowest (0.31) at the upper end of that range.", "The remaining notes are on the crystal's structure and ground state.", "The crystal's relaxation began in space group I4/mmm with 8 atoms in the primitive cell, and didn't keep that symmetry.", "Against the structure on which the magnetic orders were first compared, the lowest one's relaxation strains the crystal by up to 1.0% and shifts atoms by up to 0.19 Å."]}, "run_times": {"this_property": ["Our DFT code, r²SCAN single point with density of states (32 atoms, 147 k-points, 864-point k-mesh for the density of states, spin-polarised): 20 min on 16 vCPUs (Intel Xeon)."]}}